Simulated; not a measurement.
{"formula": "TiNb6Mn2", "space_group": "C2/m", "property": "magnetic moments under pressure", "method": {"name": "r²SCAN, from cells of slightly less and more volume with the shape and atoms relaxed, at 0 K", "program": "dft", "known_error": "In our tests of r²SCAN on three strongly magnetic metals, the net moment's fall with pressure was within 12% of the measured one in two of them, but three times too small in YFe₂, and in 29 crystals whose d ln m/d ln V was 1 or more, another meta-GGA found no magnetic order in half, and typically differed by a factor of two in the rest."}, "notes": ["The remaining notes are on the crystal's structure and ground state.", "r²SCAN can give a metal moments that are too large, or that the real one lacks, and can choose the wrong order."], "values": {"log_moment_slope_with_log_volume": 1.95, "hydrostatic_bulk_modulus_GPa": 125}, "structure": {"cell": {"a": 10.092, "b": 3.307, "c": 9.611, "beta": 108.48}, "sites": [["Ti", "2a", 0, 0, 0], ["Nb", "4i", -0.0083, 0, 0.3264], ["Nb", "4i", 0.325, 0, 0.1088], ["Nb", "4i", 0.3318, 0, 0.4456], ["Mn", "4i", 0.3395, 0, 0.7786]], "relaxed_in": "r²SCAN", "starting_structure": "a calculated one from the Alexandria database"}, "ground_state": {"method": "r²SCAN", "program": "dft", "energy_above_hull_meV_per_atom": 79, "magnetic_order": "antiferromagnetic"}, "notes_on_the_results": {"notes": ["With 2% less and more volume (steps of 0.02 in ln V), and the shape and atoms relaxed, in the same magnetic order, the pressure changes by +2.58 and −2.43 GPa, which is a bulk modulus of 125 GPa. Each 1% of volume changes a by 0.34%, b by 0.41% and c by 0.31%, and the angles too.", "The integral of the spin density's size, which is 1.07 μB per atom, changes by −4.19% when squeezed and by +3.60% when stretched, so d ln m/d ln V is 1.95."]}, "run_times": {"this_property": ["r²SCAN relaxation in a fixed cell, 9 runs (18 atoms, 320 k-points, spin-polarised): from 45 s (3 steps) to 3.6 min (4 steps) on 16 vCPUs, summing to 23 min."]}}